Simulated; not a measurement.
{"formula": "C9H7N3", "space_group": "P-1", "property": "refractive index and optical absorption", "method": {"name": "r²SCAN+rVV10 by independent particles, moved to HSE06's gap, without excitons, local fields, phonons or spin–orbit coupling", "program": "dft", "known_error": "In our tests on three crystals of molecules or rare-gas atoms the refractive index was 6 to 9% too high, partly because their relaxed cells are denser than the measured ones."}, "notes": ["Local fields, which are strong in a molecule or a molecular ion, would lower the index most along its bonds, and can halve the birefringence.", "The onsets rest on HSE06's gap, which is too narrow in such crystals, and leave out excitons, which lower a real edge and so take back much of that error, or reverse it. In our two tests, that gap lay 0.3 and 0.4 eV above the measured edge of absorption.", "Coordinates of k are in the reciprocal axes of the conventional cell.", "The remaining notes are on the crystal's structure and ground state.", "In a crystal of molecules, the gap in r²SCAN+rVV10 was typically 35 to 45% narrower than by G₀W₀ in our tests."], "values": {"refractive_index_at_long_wavelengths": 1.91, "electronic_permittivity": 3.77, "refractive_index_at_589_nm": 2.09, "refractive_index_at_589_nm_by_polarisation": {"at 31° from a": 1.53, "at 52° from c": 1.94, "at 30° from b": 2.8}, "birefringence_at_long_wavelengths": 0.85, "birefringence_at_589_nm": 1.275, "abbe_number": 4.4, "onset_of_direct_absorption_at_1_per_μm_eV": 2.87, "onset_above_band_gap_eV": 0.25, "onset_of_direct_absorption_at_10_per_μm_eV": 2.93, "direct_absorption_at_589_nm_per_μm": 0, "efficiency_of_an_ideal_solar_cell_0.5_μm_thick_by_direct_absorption_percent": 5.5}, "structure": {"cell": {"a": 3.785, "b": 8.644, "c": 12.013, "alpha": 98.89, "beta": 90.57, "gamma": 98.13}, "sites": [["C", "2i", 0.0432, 0.3651, 0.145], ["C", "2i", 0.034, 0.1499, 0.227], ["C", "2i", 0.0311, 0.9056, 0.3145], ["C", "2i", 0.1232, 0.0654, 0.3106], ["C", "2i", 0.1488, 0.761, 0.9281], ["C", "2i", 0.1559, 0.895, 0.8775], ["C", "2i", 0.1585, 0.8392, 0.4047], ["C", "2i", 0.1834, 0.2017, 0.7679], ["C", "2i", 0.346, 0.4101, 0.3337], ["H", "2i", 0.1111, 0.4881, 0.1362], ["H", "2i", 0.1784, 0.4184, 0.4072], ["H", "2i", 0.267, 0.7517, 1.0085], ["H", "2i", 0.2772, 0.0136, 0.9115], ["H", "2i", 0.288, 0.1312, 0.3816], ["H", "2i", 0.4261, 0.5273, 0.3123], ["H", "2i", 0.419, 0.6404, 0.6455], ["N", "2i", 0.1509, 0.3121, 0.2372], ["N", "2i", 0.265, 0.7821, 0.4771], ["N", "2i", 0.3634, 0.2918, 0.8339]], "relaxed_in": "r²SCAN+rVV10", "starting_structure": "a measured one from the Crystallography Open Database"}, "ground_state": {"method": "r²SCAN+rVV10", "program": "dft", "energy_above_hull_meV_per_atom": 297, "magnetic_order": "none"}, "notes_on_the_results": {"notes": ["Every transition is moved up by 0.59 eV, which makes the least direct gap 2.87 eV, as in HSE06. The band gap in HSE06 is 2.62 eV, and without phonons nothing is absorbed between the two.", "The transition across r²SCAN+rVV10's least direct gap, at the zone-boundary point k = (0, 0.5, 0), is forbidden or nearly so: its Kane energy 2|p|²/m is under 0.01 eV. The first transition at that point whose mean Kane energy is 1 eV or more lies 0.03 eV higher. But absorption is strong just above that gap, so the transition across the least direct gap doesn't describe the edge.", "Some polarisation reaches 1 per μm at 2.87 eV, and at 3.18 eV all of them do, a spread of 0.31 eV. The first polarisation lies at 35° from b and the last at 45° from c, 80° apart.", "Up to 10 eV, the mean ε₂, smoothed by 0.1 eV, has 6 peaks, of which the lowest in energy and the most prominent are 10 at 3.1 eV, 2.6 at 7.2 eV, 3.6 at 8.1 eV and 2.1 at 9.5 eV.", "The mean indices, the absorption, its onsets and the efficiency are from n and k averaged over the three principal polarisations, whose permittivities are the eigenvalues of the complex tensor. The electronic permittivity is the mean of those eigenvalues in the static limit, and so needn't be the mean index squared.", "Sunlight (AM1.5G) offers 4.8 mA/cm² above the band gap of 2.62 eV, of which a film 500 nm thick on a mirror, with no reflection at its front, absorbs 2.6 by direct transitions. With only the radiative loss of a perfect absorber with that gap, a film's efficiency would be 5.5%.", "At photon energies where a polarisation has a negative ε₁ and an ε₂ under 0.05, it reflects light and hardly absorbs it, so its k counts as zero in the absorption, the onsets and the efficiency.", "The remaining notes are on the crystal's structure and ground state.", "Its volume ends 5% smaller than in the measured structure from which it began. The calculation leaves out thermal and zero-point expansion."]}, "run_times": {"this_property": ["HSE06 single point with band energies (38 atoms, 30 k-points, bands at 7 k-points): 23 s on 16 vCPUs (AMD EPYC).", "r²SCAN+rVV10 single point with independent-particle optics (38 atoms, 48 k-points, 24-point k-mesh for the optics, 151 bands, k·p interpolation between the k-points): 62 s on 16 vCPUs (Intel Xeon).", "r²SCAN+rVV10 single point with independent-particle optics (38 atoms, 48 k-points, 1 k-point for the optics, 50 empty bands): 26 s on 16 vCPUs (Intel Xeon).", "Together these used 30 vCPU-minutes."]}}